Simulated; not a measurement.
{"formula": "Na2NpBr6", "space_group": "P4_2/mnm", "property": "magnetic ground state among collinear orders", "method": {"name": "r²SCAN+U (U = 1 eV on Np)", "program": "dft", "known_error": "Our tests don't give its error for the magnetic order of a compound of Np or Pu, and it can choose the wrong order, or give one to a crystal that really has none."}, "notes": ["The moments are spins alone, and a site's is that within a sphere whose radius is about 0.4 of its atom's shortest bond.", "The values with spin–orbit coupling rest on a further run, with no atom moved and the spins started along c. All the others leave it out. A small change in an actinide's spin doesn't show that the coupling matters little.", "The moments on neptunium are the spins alone, without the orbital moment, which opposes the spin and is usually as large or larger. The real moments on neptunium, and their order, may be quite different, or they may vanish."], "caution": "Some of these results are doubtful; see the notes after them.", "values": {"magnetic_order": "antiferromagnetic", "kind_of_order_is_decided_in_this_method": false, "net_moment_μB_per_formula_unit": 0.0, "site_moments_μB": {"Np": [2.99, -2.99]}, "with_spin_orbit": {"sizes_of_spin_moments_μB": {"Np": 2.84}}, "without_it_on_the_same_k_points": {"sizes_of_spin_moments_μB": {"Np": 2.99}}, "list_of_orders": [{"order": "spins opposed in half of the Np–Np pairs at 6.86 Å and half at 8.06 Å", "energy_meV_per_magnetic_atom": -0.4}, {"order": "spins opposed in all of the Np–Np pairs at 6.86 Å and half at 8.06 Å", "energy_meV_per_magnetic_atom": -0.3}, {"order": "the ground state's order (spins opposed in none of the Np–Np pairs at 6.86 Å and all at 8.06 Å)", "energy_meV_per_magnetic_atom": -0.3}, {"order": "spins opposed in none of the Np–Np pairs at 6.86 Å and half at 8.06 Å", "energy_meV_per_magnetic_atom": -0.1}, {"order": "parallel spins", "energy_meV_per_magnetic_atom": 0}]}, "structure": {"cell": {"a": 6.86, "c": 12.879}, "sites": [["Na", "4e", 0, 0, 0.3341], ["Np", "2a", 0, 0, 0], ["Br", "4f", 0.2866, 0.2866, 0], ["Br", "8j", 0.3047, 0.3047, 0.3425]], "relaxed_in": "r²SCAN+U (U = 1 eV on Np)", "starting_structure": "a calculated one from the Open Quantum Materials Database"}, "ground_state": {"method": "r²SCAN+U", "program": "dft", "energy_above_hull_meV_per_atom": 0}, "notes_on_the_results": {"notes": ["By their coarse meshes of k-points, the list's energies can be several meV off.", "The lowest orders that were compared lie within 1 meV per magnetic atom of each other, so in this method the crystal would order only below about 10 K, if at all, unless other pairs of spins couple more strongly.", "The magnetic order is undecided, since the lowest states are too close to rank with confidence. One of them has a net moment of 3.0 μB per formula unit, and the values are for another. Spins are parallel out to 6.86 Å, and opposed in all of the Np–Np pairs at 8.06 Å and in none at 9.70 Å. The spins form alternating (001) layers, 6.4 Å apart. With its spins parallel, the net moment is 3.00 μB per formula unit, which counts the spin outside the spheres too.", "This is the lowest state found from six collinear starts. The list's distances and energies, per Np, are from rougher runs with fewer k-points, on the structure relaxed from parallel spins. With the full k-points, and relaxed only where that promised a gain, this state lies 0.3 meV per Np below parallel spins. Relaxing this order promised next to no gain, so its structure is the one to which the parallel start relaxed. The order that is lowest in the list has no final run to set against this one, so the pattern of the opposed spins is in doubt. The list leaves out the state without moments, which lies at +2975.", "The electrons with a U may settle in several states, and this is the lowest that a search found in this cell."]}}